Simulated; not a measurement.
{"formula": "SnO2", "space_group": "Pbcn", "property": "quasiparticle band gap", "method": {"name": "G₀W₀ from r²SCAN, without phonons or spin–orbit coupling, but for the values that name the coupling", "program": "dft", "known_error": "In our tests on 25 oxides such as SnO₂, CaO and LaAlO₃, G₀W₀ from r²SCAN missed 12 measured band gaps by 0.4 eV on average, either way, and lay 0.3 above 13 edges of absorption."}, "notes": ["For the gap with spin–orbit coupling, each band edge is moved as the coupling moves it in r²SCAN.", "Excitons absorb light below this gap: by some tens of meV in a covalent semiconductor, by up to several tenths of an eV in an oxide, and by 1 to 4 eV where molecular ions or separate groups, such as NO₂⁻ or VO₄³⁻, hold them.", "The DFT code gives the quasiparticle levels, and our own scripts extrapolate them in plane waves and k-points and interpolate them onto a denser mesh of k-points.", "Coordinates of k are in the reciprocal axes of the conventional cell.", "The remaining notes are on the crystal's structure and ground state.", "A real form can lie above another if it is made at high pressure or temperature. DFT can also misrank two forms, as r²SCAN puts rutile above anatase, and hcp Co above bcc."], "caution": "Some of these results are doubtful; see the notes after them.", "structure": {"cell": {"a": 4.721, "b": 5.758, "c": 15.903}, "sites": [["Sn", "4c", 0, 0.0297, 0.25], ["Sn", "8d", 0.0028, 0.3476, 0.084], ["O", "8d", 0.2082, 0.3745, 0.5294], ["O", "8d", 0.2128, 0.0719, 0.3622], ["O", "8d", 0.2271, 0.3035, 0.1949]], "relaxed_in": "r²SCAN", "starting_structure": "a calculated one from the Materials Project"}, "values": {"band_gap_eV": 3.47, "gap_type": "direct, or nearly so", "valence_top_at": "Γ", "conduction_bottom_at": "Γ", "least_direct_gap_eV": 3.47, "numerical_error_eV": 0.07, "quasiparticle_weight_at_valence_top": 0.77, "quasiparticle_weight_at_conduction_bottom": 0.84, "gap_between_the_same_states_in_r²SCAN_eV": 1.95, "gap_between_the_same_states_with_bare_exchange_eV": 11.5, "band_gap_with_spin_orbit_eV": 3.48, "least_direct_gap_with_spin_orbit_eV": 3.48}, "measured": ["Measured on SnO2 (P42/mnm): band gap 3.5 eV (n-type electrode).", "Measured on SnO2 (P42/mnm): band gap 3.5 eV (approximate).", "Measured on SnO2 (P42/mnm): band gap 3.6 eV (n-type).", "Measured on SnO2 (rutile, P42/mnm): band gap 3.8 eV (powder, UV-vis-NIR diffuse reflectance).", "Measured on SnO2 (rutile, P42/mnm): band gap 3.5 eV.", "Measured on SnO2 (P42/mnm): band gap 3.6 eV (bulk)."], "ground_state": {"method": "r²SCAN", "program": "dft", "energy_above_hull_meV_per_atom": 11, "band_gap_eV": 1.95, "band_gap_with_spin_orbit_eV": 1.95, "magnetic_order": "none"}, "notes_on_the_results": {"notes": ["Other k-points, in another valley or along a flat band, lie so near an edge in energy that whether the gap is direct is too close to tell. Taken at face value, the valence band is 0.02 eV lower at a point near k = (0.17, 0, 0.5) than at Γ.", "On 18 k-points, with the screening and the empty bands cut off at 100 eV, G₀W₀'s gap is an unconverged 3.09 eV. Extrapolating the mesh, from 9 and 18 points, changes that by 0.00 eV. Extrapolating the basis, by runs with harder PAW files and cutoffs of up to 260 eV on a coarser mesh, and by a remainder that is fitted to higher cutoffs in small cells, changes it by +0.38 eV. The numerical error is about ±0.07 eV, mostly from the basis.", "Spin–orbit coupling changes r²SCAN's gap by under 0.02 eV.", "The remaining notes are on the crystal's structure and ground state.", "The crystal lies 11 meV per atom above another structure of this formula, one from the Materials Project in space group P4_2/mnm."]}, "run_times": {"this_property": ["G₀W₀@r²SCAN quasiparticle energies with their ground state, 4 runs (36 atoms): from 20 s (9 k-points, 1,138 bands, 100 eV screening cutoff) to 74 s (4 k-points, 2,284 bands, 165 eV screening cutoff) on 16 vCPUs (AMD EPYC), summing to 3.1 min.", "G₀W₀@r²SCAN quasiparticle energies with their ground state (36 atoms, 4 k-points, 1,138 bands, 100 eV screening cutoff): 39 s on 4 vCPUs (Intel Xeon).", "G₀W₀@r²SCAN quasiparticle energies with their ground state (36 atoms, 4 k-points, 4,319 bands, 260 eV screening cutoff): 1.7 min on 60 vCPUs (AMD EPYC).", "r²SCAN single point with band energies (36 atoms, 24 k-points, bands at 7 k-points): 21 s on 4 vCPUs (Intel Xeon Platinum 8488C).", "r²SCAN+SOC single point with band energies (36 atoms, 24 k-points, with a search for the band edges over many further k-points): 31 s on 16 vCPUs (AMD EPYC).", "Together these used 2.7 vCPU-hours."]}}